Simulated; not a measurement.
{"formula": "Cs3Ag2HP4O14", "space_group": "P-1", "property": "electric field gradients and quadrupole couplings", "method": {"name": "r²SCAN", "program": "dft", "known_error": "In our tests on 74 crystals, none a known magnet or with a U, 83 quadrupole couplings lay typically 10% from the measured ones, but small ones can be far off, and in four salts with nearly degenerate d orbitals Fe's Mössbauer splittings were mostly 1.6 to 3 times too large."}, "notes": ["The gradients are for atoms at rest. Vzz is the tensor's principal value of largest size. A coupling is the size of eQVzz/h, for the isotope's tabulated quadrupole moment Q (Stone, IAEA, INDC(NDS)-0833, 2021). A site's number counts its element's sites in the structure's order.", "The gradients are those of the magnetic state, whose order, uneven filling of the orbitals or slight distortion can give a site a gradient or an asymmetry that the structure's symmetry forbids. Where it makes a site's atoms differ, the largest is given. An NQR line leaves out the hyperfine field of that order, which would split it.", "Our tests had no ²H. Where water or a CH₃, NH₃ or NH₄ group turns, a measured coupling is an average, and can be far smaller.", "The remaining notes are on the crystal's structure and ground state.", "r²SCAN can choose the wrong magnetic order, or give one to a crystal that really has none."], "caution": "Some of these results are doubtful; see the notes after them.", "structure": {"cell": {"a": 5.6, "b": 6.157, "c": 13.532, "alpha": 94.75, "beta": 99.8, "gamma": 115.43}, "sites": [["Cs", "1a", 0, 0, 0], ["Cs", "2i", 0.2048, 0.8458, 0.5773], ["Ag", "2i", 0.0125, 0.7343, 0.2715], ["H", "1e", 0.5, 0.5, 0], ["P", "2i", 0.4151, 0.4759, 0.3289], ["P", "2i", 0.442, 0.6899, 0.1476], ["O", "2i", 0.2537, 0.1477, 0.8129], ["O", "2i", 0.281, 0.6298, 0.3664], ["O", "2i", 0.2978, 0.2215, 0.3505], ["O", "2i", 0.2736, 0.3815, 0.632], ["O", "2i", 0.2793, 0.8243, 0.1699], ["O", "2i", 0.357, 0.4561, 0.2049], ["O", "2i", 0.366, 0.5814, 0.0345]], "relaxed_in": "r²SCAN", "starting_structure": "a calculated one from the Open Quantum Materials Database"}, "values": {"sites": {"Cs1": {"Vzz_1e21_V_per_m2": -10.7, "asymmetry": 0.49, "isotope": "133Cs", "quadrupole_coupling_size_MHz": 0.886, "highest_NQR_line_MHz": 0.185}, "Cs2": {"Vzz_1e21_V_per_m2": 7.4, "asymmetry": 0.86, "isotope": "133Cs", "quadrupole_coupling_size_MHz": 0.614, "highest_NQR_line_MHz": 0.121}, "Ag": {"Vzz_1e21_V_per_m2": 3.13, "asymmetry": 0.65}, "H": {"Vzz_1e21_V_per_m2": 0.47, "asymmetry": 0.31, "isotope": "2H", "quadrupole_coupling_size_MHz": 0.033, "highest_NQR_line_MHz": 0.027}, "P1": {"Vzz_1e21_V_per_m2": 6.31, "asymmetry": 0.59}, "P2": {"Vzz_1e21_V_per_m2": 5.43, "asymmetry": 0.2}, "O1": {"Vzz_1e21_V_per_m2": 9.25, "asymmetry": 0.73, "Vzz_axis": "at 23° to its shortest bond (to P)", "isotope": "17O", "quadrupole_coupling_size_MHz": 5.73, "highest_NQR_line_MHz": 1.58}, "O2": {"Vzz_1e21_V_per_m2": 9.84, "asymmetry": 0.67, "Vzz_axis": "at 21° to its shortest bond (to P)", "isotope": "17O", "quadrupole_coupling_size_MHz": 6.09, "highest_NQR_line_MHz": 1.7}, "O3": {"Vzz_1e21_V_per_m2": 8.25, "asymmetry": 0.22, "Vzz_axis": "towards a neighbouring P", "isotope": "17O", "quadrupole_coupling_size_MHz": 5.11, "highest_NQR_line_MHz": 1.52}, "O4": {"Vzz_1e21_V_per_m2": 9.98, "asymmetry": 0.67, "Vzz_axis": "at 21° to its shortest bond (to P)", "isotope": "17O", "quadrupole_coupling_size_MHz": 6.17, "highest_NQR_line_MHz": 1.72}, "O5": {"Vzz_1e21_V_per_m2": 9.67, "asymmetry": 0.67, "Vzz_axis": "at 22° to its shortest bond (to P)", "isotope": "17O", "quadrupole_coupling_size_MHz": 5.98, "highest_NQR_line_MHz": 1.67}, "O6": {"Vzz_1e21_V_per_m2": 12.1, "asymmetry": 0.58, "Vzz_axis": "at 28° to its shortest bond (to P)", "isotope": "17O", "quadrupole_coupling_size_MHz": 7.5, "highest_NQR_line_MHz": 2.13}, "O7": {"Vzz_1e21_V_per_m2": 9.49, "asymmetry": 0.38, "Vzz_axis": "at 44° to the line to its nearest atom, an H", "isotope": "17O", "quadrupole_coupling_size_MHz": 5.87, "highest_NQR_line_MHz": 1.72}}}, "ground_state": {"method": "r²SCAN", "program": "dft", "energy_above_hull_meV_per_atom": 7, "magnetic_order": "antiferromagnetic"}, "notes_on_the_results": {"notes": ["By Löwdin's projections, O2's p orbital along the axis of Vzz holds 1.54 electrons, and the two across it 1.76 each on average; O4's p orbital along the axis of Vzz holds 1.53 electrons, and the two across it 1.76 each on average; O6's p orbital along the axis of Vzz holds 1.48 electrons, and the two across it 1.79 each on average. These counts move charge from anions to cations, so they compare only between sites with like neighbours, and to about 0.03 electron. In our tests such counts followed large changes of a gradient, but not always those of about 10%.", "Where the asymmetry is near 1, Vzz's sign and axis say little.", "The remaining notes are on the crystal's structure and ground state.", "Without a U, the gap in r²SCAN of a compound with moments on an open d shell can be several times too narrow."]}, "run_times": {"this_property": ["r²SCAN single point with electric field gradients (48 atoms, 64 k-points, spin-polarised): 2.7 min on 16 vCPUs (Intel Xeon).", "r²SCAN single point (48 atoms, 64 k-points, spin-polarised): 5.1 min on 16 vCPUs (Intel Xeon).", "Together these used 2.1 vCPU-hours."]}}